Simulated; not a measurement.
{"film": "amorphous In–Ga–Zn oxide (In:Ga:Zn = 1:2:1)", "defect": "an oxygen vacancy", "method": "Plane-wave PAW DFT in VASP 6.6.1, with the potentials In_d, Ga_d_GW, Zn, O and H, at 450 eV, in a periodic amorphous cell of about 72 metal atoms, made self-consistent at the one k-point (¼, ¼, ¼). Each run begins with a rough one in PBEsol, which in a charged cell gives a BRMIX warning, as it starts from neutral atoms. Every run is a single point at a structure that r²SCAN relaxed in our DFT code, in a cell that a learned potential had quenched. A defect's structure is a minimum from a search about one site. It needn't be the lowest there, nor its charge the stable one. The cell has one defect for about 100 O, and a uniform background cancels any charge. Its O are matched to the perfect film's by the least movement, which also names any vacant site, and a distance from the defect is from the nearest of that site and its H. r²SCAN and LAK are meta-GGAs, and HSE06 is a screened hybrid. A shift is a core electron's binding energy, as XPS sees it, less its element's mean in the perfect cell. An initial-state shift has no hole, and is that of the depth of r²SCAN's 1s level, for the metals too. A shift with the hole comes from the cost in total energy of taking an electron from one atom's O 1s, In 3d, Ga 2p or Zn 2p shell and out of the cell, while the valence electrons relax, without spin, and the atoms and the other core electrons are held. That cost less the 1s level's depth is set against its mean over eight O, or two atoms of that metal, drawn at random from the perfect cell, and the difference is added to the initial-state shift. A defect's cell is aligned with the perfect one on the levels of the half of the atoms that lie furthest from the defect. The atoms described are any hydroxyl's O, the nearest metal to any H on metal and, where electrons are trapped, the nearby metal or pair of metals whose spheres gain most s electrons in r²SCAN. Beside an H, those must also match the metals that hold the electrons in our DFT code. If that leaves no O or no metal, the most changed one is added, which is that within 4 Å whose 1s level the defect moves most, up or down. In, Ga and Zn count as bonded to O within 2.65, 2.35 and 2.5 Å, and to H within 2.45, 2.2 and 2.25, and H to O within 1.3.", "film's_making": "The film is modelled by 8 cubic, periodic and stoichiometric cells of 171 atoms, with no surface and no hydrogen of their own. A learned potential cooled each from a melt, at 10 K/ps from 1,900 to 700 K, at no pressure. r²SCAN relaxed the cells to zero pressure, though a cube keeps a shear stress of about 1 GPa, and aged them: it put a vacancy (neutral, and +2) or a proton at each O, or a hydride beside each metal atom, relaxed, undid that and relaxed again, and kept any form that was over 0.04 eV lower with no O–O or metal–metal bond. A wider search can still find lower ones. A sputtered or ALD film isn't made so, and its structure may differ.", "known_errors": "An initial-state shift can have the wrong sign beside a defect: in our first 450 or so defects, r²SCAN's hole added 0.4 to 1.0 eV at a hydroxyl, and took 0.3 to 1.0 eV from a metal with trapped electrons, 0.2 ± 0.1 from a hydride's metal and 0.1 ± 0.2 from an O beside a vacancy. Beside a charged defect that was alone, with no free carriers, the shifts would be roughly 0.2 eV higher for each positive charge and lower for each negative one, which can be 100% of them, and that isn't added. The few drawn atoms leave the zero of the shifts with a hole unsure by about 0.04 eV, or 8% of a shift of 0.5 eV. In five defects' cells, a cutoff of 600 eV or four k-points moved r²SCAN's shifts by at most 0.01 eV, or 2% of their mean size. Between gases, such shifts were within about 5% of those of PySCF with all electrons, though each metal had only two or three gases. No larger cell was tried, and no second code has repeated a film.", "lab_check": "Against hydroxyls' measured O 1s shifts in eight crystalline hydroxides and oxyhydroxides, r²SCAN's were 14% (0.16 eV) off on average, mostly too small, which passes our bar of 25%. LAK's and HSE06's were 12% off. In amorphous InGaZnO₄, ZnGa₂O₄ and ZnAl₂O₄, seven separations of O 1s from a metal's line, less the same in that metal's own oxide, were 92% (0.23 eV) off in r²SCAN, which misses that bar, though the sources themselves scatter by 0.1 to 0.3 eV. The shifts of metal–metal bonds in GaSe and InSe had the right sign and were 33% too small, but are too few for a test. No shift at a vacancy or a hydride was checked.", "series": "XPS shifts: oxygen vacancies in amorphous In–Ga–Zn oxide (In:Ga:Zn = 1:2:1)", "cell": {"name": "cell 3, site 150", "atoms_with_no_defect": "In18 Ga36 Zn18 O99", "side_Å": 12.83, "film's_density_g/cm³": 5.66}, "charge": "0", "metals_about_the_vacant_site_in_the_perfect_film": "InGa2Zn", "atoms_within_4_Å_of_the_defect_or_described_below,_by_their_numbers_in_this_cell,_xyz_in_Å": "the vacant site: 0.00 0.00 0.00; Ga 53: -1.06 -0.90 0.73; In 17: 0.37 1.36 0.80; Zn 71: 1.44 -1.07 -0.65; O 120: -1.16 2.10 -0.84; O 152: -1.22 -2.36 -0.44; O 158: -2.71 0.02 0.59; O 148: 1.71 -2.15 0.92; O 95: 1.49 0.25 2.50; O 100: -0.77 -1.63 2.43; O 91: 2.97 0.06 -0.96; O 166: 1.02 -1.72 -2.45; O 150: 1.40 2.82 -0.39; Ga 19: -0.75 1.62 -2.64; Ga 21: 1.08 -1.56 2.63; O 136: -1.63 -0.05 -2.82; O 98: -0.76 2.38 2.22; Zn 66: 2.50 1.78 -1.63; In 9: -1.03 -2.15 -2.53; O 147: 1.02 1.44 -3.01; Zn 70: -3.03 1.74 -0.25", "about_this_form": ["The film doesn't go back once this defect is undone, so its changes include a lasting rearrangement."], "atoms": [{"line": "O 1s of atom 98", "is": "the most changed O within 4 Å", "neighbours_(and_how_many_O_each_metal_has)": "Ga at 1.85 Å (4 O), Zn at 1.95 Å (4 O), In at 2.09 Å (4 O)", "from_the_defect_Å": 3.35, "in_the_perfect_film": "Ga at 1.91 Å (5 O), Zn at 2.00 Å (4 O), In at 2.08 Å (5 O), Zn at 2.27 Å (5 O)", "moved_from_there_Å": 0.31, "initial-state_shift_in_r²SCAN_eV": -0.55, "of_which_the_change_from_the_perfect_film_eV": -0.56, "shift_with_the_hole_eV": {"r²SCAN": -0.58, "LAK": -0.57, "HSE06": -0.64}}, {"line": "In 3d of atom 17", "is": "a metal with a share of the trapped electrons", "neighbours": "O at 2.09, 2.15, 2.32 and 2.36 Å; nearest metal Ga at 2.67 Å", "from_the_defect_Å": 1.62, "in_the_perfect_film": "O at 2.08, 2.12, 2.16, 2.19 and 2.27 Å; nearest metal Ga at 2.99 Å", "moved_from_there_Å": 0.56, "s_electrons_gained_in_r²SCAN": 0.11, "initial-state_shift_in_r²SCAN_eV": 0.2, "of_which_the_change_from_the_perfect_film_eV": -0.09, "shift_with_the_hole_eV": {"r²SCAN": -0.26, "LAK": -0.26, "HSE06": -0.32}}, {"line": "Ga 2p of atom 53", "is": "a metal with a share of the trapped electrons", "neighbours": "O at 1.88, 1.88 and 1.89 Å; nearest metal In at 2.67 Å", "from_the_defect_Å": 1.57, "in_the_perfect_film": "O at 1.84, 1.86, 1.88, 1.98 and 2.22 Å; nearest metal Ga at 2.86 Å", "moved_from_there_Å": 0.4, "s_electrons_gained_in_r²SCAN": 0.1, "initial-state_shift_in_r²SCAN_eV": 0.13, "of_which_the_change_from_the_perfect_film_eV": 0.21, "shift_with_the_hole_eV": {"r²SCAN": -0.4, "LAK": -0.43, "HSE06": -0.43}}], "other_atoms_within_4_Å": {"columns": "the atom (and its neighbours), its distance from the defect in Å, its initial-state shift in r²SCAN, and the change in that from the perfect film, in eV", "rows": ["Zn 71 (3 O, was 4 O) 1.91 0.32 0.74", "O 120 (In2GaZn, was InGaZn) 2.54 -0.18 0.38", "O 152 (InGa2) 2.69 0.12 0.25", "O 158 (Ga2Zn) 2.77 0.16 0.07", "O 148 (InGaZn) 2.90 -0.24 0.06", "O 95 (InGa2) 2.92 -0.27 -0.45", "O 100 (InGa2) 3.03 -0.27 -0.13", "O 91 (Zn3) 3.12 -0.63 0.09", "O 166 (InGaZn2) 3.16 -0.13 0.15", "O 150 (In2Zn2) 3.17 -0.14 -0.17", "Ga 19 (4 O) 3.19 0.03 0.23", "Ga 21 (4 O) 3.24 -0.28 -0.09", "O 136 (InGa2) 3.26 0.36 0.03", "Zn 66 (4 O) 3.47 -0.45 -0.02", "In 9 (5 O) 3.48 0.07 0.12", "O 147 (GaZn2) 3.49 -0.20 0.16", "Zn 70 (4 O, was 5 O) 3.51 0.04 0.16"]}, "initial-state_shifts_in_r²SCAN_of_the_cell's_98_O": {"mean_change_from_the_perfect_film_of_the_12_within_4_Å_eV": -0.01, "greatest_eV": {"here": 0.71, "at_the_same_sites_in_the_perfect_film": 0.86}, "number_over_+0.8_eV": {"here": 0, "at_the_same_sites_in_the_perfect_film": 1}}, "mean_seconds_for_one_hole_on_16_vCPUs,_with_the_last_two_starting_from_r²SCAN's_orbitals": {"the start in PBEsol": 228, "r²SCAN": 451, "LAK": 471, "HSE06": 2387}, "run_times": ["r²SCAN ground state, with core levels and field gradients, in VASP, 2 runs (170 to 171 atoms): 635 to 829 s each on 16 vCPUs (AMD EPYC, Intel Xeon).", "single points with a core hole in r²SCAN, then LAK, then HSE06, in VASP, 3 runs (170 atoms): 2,469 to 4,154 s each on 16 vCPUs (AMD EPYC, Intel Xeon).", "LAK ground state, with core levels and field gradients, in VASP (170 atoms): 1,178 s on 16 vCPUs (AMD EPYC).", "HSE06 ground state, with core levels and field gradients, in VASP (170 atoms): 4,076 s on 16 vCPUs (AMD EPYC)."]}